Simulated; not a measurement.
{"film": "amorphous Ga₂O₃", "defect": "two H in an oxygen vacancy", "method": "Plane-wave PAW DFT in VASP 6.6.1, with the potentials In_d, Ga_d_GW, Zn, O and H, at 450 eV, in a periodic amorphous cell of about 72 metal atoms, made self-consistent at the one k-point (¼, ¼, ¼). Each run begins with a rough one in PBEsol, which in a charged cell gives a BRMIX warning, as it starts from neutral atoms. Every run is a single point at a structure that r²SCAN relaxed in our DFT code, in a cell that a learned potential had quenched. A defect's structure is a minimum from a search about one site. It needn't be the lowest there, nor its charge the stable one. The cell has one defect for about 100 O, and a uniform background cancels any charge. Its O are matched to the perfect film's by the least movement, which also names any vacant site, and a distance from the defect is from the nearest of that site and its H. r²SCAN and LAK are meta-GGAs, and HSE06 is a screened hybrid. A shift is a core electron's binding energy, as XPS sees it, less its element's mean in the perfect cell. An initial-state shift has no hole, and is that of the depth of r²SCAN's 1s level, for the metals too. A shift with the hole comes from the cost in total energy of taking an electron from one atom's O 1s, In 3d, Ga 2p or Zn 2p shell and out of the cell, while the valence electrons relax, without spin, and the atoms and the other core electrons are held. That cost less the 1s level's depth is set against its mean over eight O, or two atoms of that metal, drawn at random from the perfect cell, and the difference is added to the initial-state shift. A defect's cell is aligned with the perfect one on the levels of the half of the atoms that lie furthest from the defect. The atoms described are any hydroxyl's O, the nearest metal to any H on metal and, where electrons are trapped, the nearby metal or pair of metals whose spheres gain most s electrons in r²SCAN. Beside an H, those must also match the metals that hold the electrons in our DFT code. If that leaves no O or no metal, the most changed one is added, which is that within 4 Å whose 1s level the defect moves most, up or down. In, Ga and Zn count as bonded to O within 2.65, 2.35 and 2.5 Å, and to H within 2.45, 2.2 and 2.25, and H to O within 1.3.", "film's_making": "The film is modelled by 8 cubic, periodic and stoichiometric cells of 180 atoms, with no surface and no hydrogen of their own. A learned potential cooled each from a melt, at 10 K/ps from 1,900 to 700 K, at no pressure. r²SCAN relaxed the cells to zero pressure, though a cube keeps a shear stress of about 1 GPa, and aged them: it put a vacancy (neutral, and +2) or a proton at each O, or a hydride beside each metal atom, relaxed, undid that and relaxed again, and kept any form that was over 0.04 eV lower with no O–O or metal–metal bond. A wider search can still find lower ones. A sputtered or ALD film isn't made so, and its structure may differ.", "known_errors": "An initial-state shift can have the wrong sign beside a defect: in our first 450 or so defects, r²SCAN's hole added 0.4 to 1.0 eV at a hydroxyl, and took 0.3 to 1.0 eV from a metal with trapped electrons, 0.2 ± 0.1 from a hydride's metal and 0.1 ± 0.2 from an O beside a vacancy. Beside a charged defect that was alone, with no free carriers, the shifts would be roughly 0.2 eV higher for each positive charge and lower for each negative one, which can be 100% of them, and that isn't added. The few drawn atoms leave the zero of the shifts with a hole unsure by about 0.04 eV, or 8% of a shift of 0.5 eV. In five defects' cells, a cutoff of 600 eV or four k-points moved r²SCAN's shifts by at most 0.01 eV, or 2% of their mean size. Between gases, such shifts were within about 5% of those of PySCF with all electrons, though each metal had only two or three gases. No larger cell was tried, and no second code has repeated a film.", "lab_check": "Against hydroxyls' measured O 1s shifts in eight crystalline hydroxides and oxyhydroxides, r²SCAN's were 14% (0.16 eV) off on average, mostly too small, which passes our bar of 25%. LAK's and HSE06's were 12% off. In amorphous InGaZnO₄, ZnGa₂O₄ and ZnAl₂O₄, seven separations of O 1s from a metal's line, less the same in that metal's own oxide, were 92% (0.23 eV) off in r²SCAN, which misses that bar, though the sources themselves scatter by 0.1 to 0.3 eV. The shifts of metal–metal bonds in GaSe and InSe had the right sign and were 33% too small, but are too few for a test. No shift at a vacancy or a hydride was checked.", "series": "XPS shifts: pairs of H in oxygen vacancies in amorphous Ga₂O₃", "cell": {"name": "cell 1, site 108", "atoms_with_no_defect": "Ga72 O108", "side_Å": 12.95, "film's_density_g/cm³": 5.26}, "charge": "+2", "hydrogen_is": "one H on metal and a hydroxyl", "metals_about_the_vacant_site_in_the_perfect_film": "Ga3", "atoms_within_4_Å_of_the_defect_or_described_below,_by_their_numbers_in_this_cell,_xyz_in_Å": "the vacant site: 0.14 0.11 -0.17; H 179: 0.00 0.00 0.00; H 180: 3.25 -0.18 -1.44; O 91: 2.35 -0.17 -1.84; Ga 55: 0.32 -0.71 1.45; Ga 56: -1.31 0.31 -1.17; O 99: 4.95 0.00 -0.88; Ga 28: 1.62 1.53 -1.83; O 98: -0.06 1.04 -2.39; O 148: 1.95 0.70 1.42; O 160: -1.64 -1.22 1.62; O 73: -2.45 0.98 0.20; O 84: 4.33 0.91 -3.63; Ga 34: 1.88 -2.03 -2.83; Ga 9: 5.73 0.14 -2.59; O 161: -1.64 -1.51 -1.64; Ga 52: 5.09 -1.46 0.39; O 108: 1.13 2.81 -0.60; O 170: 3.79 -2.78 -0.15; O 93: 1.02 -2.58 -1.24; O 89: 1.09 -2.42 1.50; O 168: 3.96 2.75 -0.97; Ga 33: 1.57 2.52 1.16; O 141: 3.53 -2.93 -2.86; O 149: 0.02 -0.03 3.16; Ga 1: -2.56 0.33 1.99; Ga 4: 5.56 1.73 -0.13; Ga 3: 4.31 2.66 -2.81; O 137: 2.21 -1.25 -4.51; Ga 51: 3.15 0.21 -4.84; Ga 21: -0.76 -3.14 -1.36; O 147: 2.31 2.89 -2.99; O 111: 3.96 -1.25 1.92; Ga 62: 2.07 -3.23 0.12; Ga 15: 4.80 -3.52 -1.55; O 78: 6.11 2.04 -2.13; O 76: 6.15 -2.46 -0.90; O 106: -2.61 0.82 -2.61; Ga 66: 3.60 0.48 2.29; O 120: 5.16 1.23 1.65", "atoms": [{"line": "O 1s of atom 91", "is": "a hydroxyl's O", "neighbours_(and_how_many_O_each_metal_has)": "Ga at 1.85 Å (4 O), Ga at 2.16 Å (5 O); H at 0.985 Å", "from_the_defect_Å": 0.99, "in_the_perfect_film": "Ga at 1.83 Å (4 O), Ga at 1.90 Å (4 O), Ga at 1.96 Å (5 O)", "moved_from_there_Å": 0.59, "initial-state_shift_in_r²SCAN_eV": 0.84, "of_which_the_change_from_the_perfect_film_eV": 0.72, "shift_with_the_hole_eV": {"r²SCAN": 1.29, "LAK": 1.44, "HSE06": 1.32}}, {"line": "Ga 2p of atom 55", "is": "the nearest metal to an H on metal", "neighbours": "O at 1.86, 1.88, 2.04 and 2.16 Å; H at 1.64 Å; nearest metal Ga at 3.08 Å", "from_the_defect_Å": 1.64, "in_the_perfect_film": "O at 1.81, 1.86, 1.88, 2.03 and 2.25 Å; nearest metal Ga at 3.07 Å", "moved_from_there_Å": 0.04, "initial-state_shift_in_r²SCAN_eV": 0.83, "of_which_the_change_from_the_perfect_film_eV": 0.41, "shift_with_the_hole_eV": {"r²SCAN": 0.61, "LAK": 0.65, "HSE06": 0.62}}], "other_atoms_within_4_Å": {"columns": "the atom (and its neighbours), its distance from the defect in Å, its initial-state shift in r²SCAN, and the change in that from the perfect film, in eV", "rows": ["Ga 56 (4 O and 1 H, was 5 O) 1.78 0.75 0.78", "O 99 (Ga3) 1.80 0.31 0.44", "Ga 28 (4 O) 2.39 0.63 0.44", "O 98 (Ga3) 2.41 0.67 0.69", "O 148 (Ga3) 2.48 0.27 0.39", "O 160 (Ga3) 2.61 0.08 0.06", "O 73 (Ga3) 2.65 0.54 0.42", "O 84 (Ga3) 2.67 0.72 0.42", "Ga 34 (5 O) 2.69 0.16 0.26", "Ga 9 (4 O) 2.75 0.47 0.28", "O 161 (Ga3) 2.77 0.43 0.23", "Ga 52 (5 O) 2.89 -0.12 0.12", "O 108 (Ga3) 2.90 0.43 0.22", "O 170 (Ga3) 2.95 -0.10 0.07", "O 93 (Ga3) 3.02 0.32 0.18", "O 89 (Ga3) 3.04 0.82 0.08", "O 168 (Ga3) 3.05 0.02 0.35", "Ga 33 (4 O) 3.10 0.30 0.17", "O 141 (Ga3) 3.11 0.11 0.05", "O 149 (Ga3) 3.16 0.27 0.02", "Ga 1 (4 O) 3.26 0.05 0.16", "Ga 4 (6 O) 3.27 -0.30 0.22", "Ga 3 (5 O) 3.33 0.36 0.39", "O 137 (Ga3) 3.41 -0.20 0.38", "Ga 51 (4 O) 3.42 0.52 0.57", "Ga 21 (4 O) 3.51 0.34 0.02", "O 147 (Ga4, was Ga3) 3.56 0.98 0.89", "O 111 (Ga3) 3.60 0.13 0.13", "Ga 62 (4 O) 3.62 0.17 0.08", "Ga 15 (5 O) 3.68 -0.23 0.01", "O 78 (Ga4) 3.69 0.55 0.35", "O 76 (Ga3) 3.73 -0.27 0.06", "O 106 (Ga4) 3.74 -0.14 0.29", "Ga 66 (4 O) 3.80 0.15 0.24", "O 120 (Ga3) 3.89 -0.51 0.12"]}, "initial-state_shifts_in_r²SCAN_of_the_cell's_106_O_other_than_a_hydroxyl's": {"mean_change_from_the_perfect_film_of_the_21_within_4_Å_eV": 0.28, "greatest_eV": {"here": 1.51, "at_the_same_sites_in_the_perfect_film": 0.75}, "number_over_+0.8_eV": {"here": 4, "at_the_same_sites_in_the_perfect_film": 0}}, "rough_addition_to_the_shifts_beside_the_defect_if_it_were_alone,_with_no_background_or_free_carriers,_as_a_point_charge_in_the_film's_calculated_static_permittivity_eV": 0.47, "mean_seconds_for_one_hole_on_16_vCPUs,_with_the_last_two_starting_from_r²SCAN's_orbitals": {"the start in PBEsol": 616, "r²SCAN": 346, "LAK": 328, "HSE06": 2776}, "run_times": ["r²SCAN ground state, with core levels and field gradients, in VASP, 2 runs (180 to 181 atoms): 492 to 563 s each on 16 vCPUs (AMD EPYC, Intel Xeon).", "single points with a core hole in r²SCAN, then LAK, then HSE06, in VASP, 2 runs (181 atoms): 3,608 to 4,530 s each on 16 vCPUs (AMD EPYC).", "LAK ground state, with core levels and field gradients, in VASP (181 atoms): 719 s on 16 vCPUs (AMD EPYC).", "HSE06 ground state, with core levels and field gradients, in VASP (181 atoms): 3,527 s on 16 vCPUs (AMD EPYC)."]}